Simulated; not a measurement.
{"formula": "RaPuO4(OH)·H2O", "space_group": "P-1", "property": "orbital make-up of the electronic states", "method": {"name": "r²SCAN+U (U = 1 eV on Pu), with Löwdin's projections of the states", "program": "dft", "known_error": "We haven't tested it with a U on an f shell, and without a U another choice of orbitals often changes a share by 10 to 60% of itself, and typically moves a centre by 0.1 eV, or by 0.3 for an early metal's d and 0.7 for a metal's p."}, "notes": ["The DFT code projects the states on free atoms' orbitals, made orthogonal by Löwdin's method, and our own script averages over energy, so counts and shares are approximate.", "A shell's centre is the mean energy of the middle 80% of its filled states, over all its element's atoms, and its marks are the means around their 10% and 90% points. Its count includes its share of the bonds, so a formally empty shell has one too.", "What a shell has below the lowest energy that is counted, as in the 2s bands of N, O and F, is left out, so its count can be short.", "Energies are from the valence-band top, and states are counted down to −12 eV. A shell may have gaps between its marks, so its centre is a mean and needn't be a level. Weight in a distant band can pull a mark far out, and the centre too.", "The U lowers the filled states of the shell that it acts on and raises the empty ones, so these figures depend on its size.", "In reality the 5f states of Pu are much changed by spin–orbit coupling and by correlation, which are left out, so their figures are only a rough guide.", "The shares of the highest filled and the lowest empty state are means over any states that are degenerate with them. Those within 0.3 eV can differ, since a flatter band nearby can outweigh that state.", "The rest of the states lies in shells that aren't named, such as most elements' outer s, or in no orbital, as between the atoms. Most metals' empty p shells aren't projected on, so their neighbours' counts and shares take in part of that weight.", "The empty d shell of Ra is projected on for the shares, and not for the counts.", "The d shells of Ra and Pu are wide enough to take in part of the neighbours' states, so their weight in the filled states can be too high.", "The remaining notes are on the crystal's structure and ground state.", "Nearly all the compounds of Ra from which the hull is built are copies of like elements' compounds, so a missing competing phase is likelier than usual.", "With spin–orbit coupling a gap in r²SCAN+U is usually too narrow, so it needn't be nearer the real one than the gap without.", "r²SCAN+U can choose the wrong magnetic order, or give one to a crystal that really has none."], "caution": "The crystal's structure or ground state is in some doubt; see the notes after the results.", "values": {"filled_shells": {"Pu 6d": {"electrons_per_atom": 1.7, "centre_eV": -3.02, "lower_mark_eV": -5.1, "upper_mark_eV": -2.1}, "Pu 5f": {"electrons_per_atom": 4.8, "centre_eV": -1.53, "lower_mark_eV": -2.9, "upper_mark_eV": -0.3}, "O 2p": {"electrons_per_atom": 4.7, "centre_eV": -2.27, "lower_mark_eV": -5.2, "upper_mark_eV": -0.5}, "H 1s": {"electrons_per_atom": 0.3, "centre_eV": -6.32, "lower_mark_eV": -7.5, "upper_mark_eV": -3.6}}, "shares_within_0.3_eV_of_the_valence_band_top_percent": {"O 2p": 64, "Pu 5f": 26, "Ra 6d": 1, "the rest": 9}, "shares_within_0.3_eV_of_the_conduction_band_bottom_percent": {"Pu 5f": 77, "O 2p": 18, "Ra 6d": 1, "the rest": 3}, "shares_of_the_highest_filled_state_percent": {"O 2p": 63, "Pu 5f": 27, "Ra 6d": 1, "the rest": 9}, "shares_of_the_lowest_empty_state_percent": {"Pu 5f": 81, "O 2p": 14, "Ra 6d": 3, "the rest": 2}}, "structure": {"cell": {"a": 6.845, "b": 7.072, "c": 7.588, "alpha": 89.74, "beta": 65.54, "gamma": 65.41}, "sites": [["Ra", "2i", 0.2136, 0.453, 0.166], ["Pu", "1a", 0, 0, 0], ["Pu", "1h", 0.5, 0.5, 0.5], ["O", "2i", 0.0734, 0.229, 0.9805], ["O", "2i", 0.2142, 0.4959, 0.5379], ["O", "2i", 0.2465, 0.8425, 0.0677], ["O", "2i", 0.2934, 0.8622, 0.6652], ["O", "2i", 0.326, 0.0751, 0.3379], ["O", "2i", 0.4693, 0.4266, 0.7425], ["H", "2i", 0.2627, 0.9512, 0.5722], ["H", "2i", 0.3614, 0.9493, 0.2558], ["H", "2i", 0.4793, 0.0639, 0.3259]], "relaxed_in": "r²SCAN+U (U = 1 eV on Pu)", "starting_structure": "a guess, made by putting other elements into another crystal's structure, with its cell estimated from like compounds, by learned potentials and a fit to DFT's volumes"}, "ground_state": {"method": "r²SCAN+U", "program": "dft", "energy_above_hull_meV_per_atom": 14, "magnetic_order": "ferrimagnetic"}, "notes_on_the_results": {"notes": ["The remaining notes are on the crystal's structure and ground state.", "The ground state's moments on plutonium are the spins alone, without the orbital moments that spin–orbit coupling brings. The real moments on plutonium, and their order, may be quite different, or they may vanish.", "Its opposed Pu moments are equal, as in an antiferromagnet, and it counts as ferrimagnetic only because no symmetry relates their sites.", "The electrons with a U may settle in several states, and this is the lowest that a search found in this cell."]}, "run_times": {"this_property": ["r²SCAN+U single point with density of states, 2 runs (22 atoms, 80 k-points, 720-point k-mesh for the density of states, spin-polarised): 5.2 to 5.6 min each on 16 vCPUs (Intel Xeon).", "Of these, the runs added for the analysis of the shells (methods run: r²SCAN+U) used 83 vCPU-minutes.", "Of these, the runs added for the analysis of the band edges (methods run: r²SCAN+U) used 89 vCPU-minutes.", "A calculation may also rest on runs that weren't added for it."]}}